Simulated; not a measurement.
{"formula": "CsSnBr3", "space_group": "Pm-3m", "property": "spin–orbit splittings at the band edges", "method": {"name": "r²SCAN with spin–orbit coupling", "program": "dft", "known_error": "In our tests on 11 semiconductors with no atom heavier than tellurium, r²SCAN's split-off energies were typically 5% under the measured ones (in Carrier and Wei, arXiv:cond-mat/0403409), while its gaps are usually too narrow, and its spin splittings have had only one test against measurement (Sakano et al., arXiv:1205.3005)."}, "notes": ["The bands, and so the gap, were made self-consistent with spin–orbit coupling, with no atom moved.", "The crystal has an inversion, which with time reversal keeps every level twofold, so no band's spins are split.", "The remaining notes are on the crystal's structure and ground state.", "A real form can lie above another if it is made at high pressure or temperature. DFT can also misrank two forms, as r²SCAN puts rutile above anatase, and hcp Co above bcc.", "The ground state's two gaps alone don't show whether spin–orbit coupling has inverted the bands.", "With spin–orbit coupling a gap in r²SCAN+rVV10 is usually too narrow, unless the bands are inverted, so it needn't be nearer the real one than the gap without."], "caution": "Some of these results are doubtful; see the notes after them.", "values": {"r²SCAN_gap_without_the_coupling_eV": 0.47, "r²SCAN_gap_with_the_coupling_eV": 0.12, "valence_top_at": "R", "conduction_bottom_at": "R", "valence_spin_splitting_meV": 0, "valence_spin_splitting_coefficient_α_eV_Å": 0, "conduction_spin_splitting_meV": 0, "conduction_spin_splitting_coefficient_α_eV_Å": 0}, "structure": {"cell": {"a": 5.773}, "sites": [["Cs", "1a", 0, 0, 0], ["Sn", "1b", 0.5, 0.5, 0.5], ["Br", "3c", 0, 0.5, 0.5]], "relaxed_in": "r²SCAN+rVV10", "starting_structure": "a calculated one from the Materials Project"}, "ground_state": {"method": "r²SCAN+rVV10", "program": "dft", "energy_above_hull_meV_per_atom": 6, "magnetic_order": "none"}, "notes_on_the_results": {"notes": ["In so narrow a gap the coupling may have inverted the bands, which this calculation doesn't check.", "Without the coupling, the conduction edge at R is a threefold level. With it, the second pair of levels there lies 498 meV higher than the first, and the third 498 meV higher. The closest fit to one threefold level has a split-off energy of 498 meV. That doesn't count as a value, since the coupling may have carried the level past the other edge.", "Without the coupling, the valence edge isn't a threefold level that lies clear of the other bands, so it gets no split-off energy.", "The remaining notes are on the crystal's structure and ground state.", "Another structure of this formula, one from the Materials Project in space group Pnma, lies 6 meV per atom below the crystal.", "In r²SCAN+rVV10, a gap as narrow as this crystal's is often half the real one, or less."]}, "run_times": {"this_property": ["r²SCAN single point, 2 runs (5 atoms): 4 s (256 k-points) and 6 s (54 k-points) on 4 vCPUs (Intel Xeon).", "r²SCAN single point with band energies, 2 runs (5 atoms, 128 k-points): 5 s (bands at 48 k-points) and 11 s (bands at 2 k-points) on 4 vCPUs (Intel Xeon).", "r²SCAN+SOC single point with band energies (5 atoms, 5×5×5 k-mesh, with a search for the band edges over many further k-points): 5 s on 16 vCPUs (Intel Xeon).", "Together these used 3.1 vCPU-minutes."]}}